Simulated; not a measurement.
{"formula": "As2Te3", "space_group": "C2/m", "property": "surface energy and band edges", "of": {"face": "(0 0 1)", "termination": "As, with Te at 1.02 Å beneath it as cut"}, "method": {"name": "r²SCAN+rVV10 on a slab, with HSE06 for the band edges that are marked so", "program": "dft", "known_error": "In our tests on ten faces, ionisation energies were on average 0.4 eV off in HSE06 and 0.8 in r²SCAN, and up to 1.1 and 1.7 too low (MgO), and seven faces' affinities 0.3 and 0.4 eV off on average, and up to 0.9 and 1.2; the surface energy is untested."}, "notes": ["The band edges are the crystal's own, and leave out the face's states in the gap.", "Layers, chains or molecules can stay where the learned potential left them, with forces under the limit, so the outer atoms' moves are unsure.", "The cut breaks no bond between nearest neighbours.", "The slab is bare and stoichiometric. A learned potential (PET-OMat) chose its cut and starting positions, from which r²SCAN+rVV10 relaxed it, with its middle held. A reconstruction may have been missed.", "The remaining notes are on the crystal's structure and ground state.", "Without spin–orbit coupling, a narrow gap in r²SCAN+rVV10 of a compound of Sb, Te, Hg or Tl can be too wide as well as too narrow.", "With spin–orbit coupling a gap in r²SCAN+rVV10 is usually too narrow, so it needn't be nearer the real one than the gap without."], "structure": {"cell": {"a": 14.626, "b": 4.022, "c": 9.992, "beta": 94.76}, "sites": [["As", "4i", 0.1181, 0, 0.4388], ["As", "4i", 0.2951, 0, 0.8587], ["Te", "4i", 0.1284, 0, 0.9681], ["Te", "4i", 0.2787, 0, 0.336], ["Te", "4i", 0.4649, 0, 0.7119]], "relaxed_in": "r²SCAN+rVV10", "starting_structure": "a measured one from the Crystallography Open Database", "slab": {"atoms": 30, "thickness_A": 29.9, "surface_cell": {"a": 4.02, "b": 7.58, "gamma": 105.4}}}, "values": {"surface_energy_J_per_m2": 0.26, "ionisation_energy_eV": 4.81, "electron_affinity_eV": 4.28, "ionisation_energy_hse06_eV": 4.88, "electron_affinity_hse06_eV": 4.12, "gap_at_face_eV": 0.39, "empty_surface_states_below_conduction_bottom_eV": 0.14, "tensile_surface_stress_averaged_over_directions_N_per_m": 0.1, "outer_atoms_move_out_from_slab_middle_A": {"As": -0.2}}, "ground_state": {"method": "r²SCAN+rVV10", "program": "dft", "energy_above_hull_meV_per_atom": 0, "magnetic_order": "none"}, "notes_on_the_results": {"notes": ["The values leave out spin–orbit coupling, which takes the crystal's gap from 0.53 to 0.39 eV, and can move both band edges."]}, "run_times": {"this_property": ["The learned potential PET-OMat, first guess at the structure, which DFT may not use (10 atoms): 13 s on 4 vCPUs (Intel Xeon).", "The learned potential PET-OMat, screening and relaxations of candidate slabs, 3 runs (at most 128 atoms): from 23 s (1 face) to 4.3 min (16 faces) on 16 vCPUs, summing to 5.7 min.", "r²SCAN+rVV10 relaxation in a fixed cell, 6 runs (cell with vacuum): from 70 s (20 atoms, 18 k-points, 5 steps) to 8.8 min (30 atoms, 12 k-points, 6 steps) on 16 vCPUs, summing to 20 min.", "r²SCAN+rVV10 single point, 8 runs (cell with vacuum): from 16 s (20 atoms, 21 k-points) to 1.7 min (40 atoms, 21 k-points) on 16 vCPUs, summing to 6.5 min.", "r²SCAN+rVV10 single point, 4 runs: from 19 s (10 atoms, 112 k-points) to 33 s (20 atoms, 8 k-points, cell with vacuum) on 4 vCPUs (AMD EPYC), summing to 97 s.", "r²SCAN+rVV10 single point with band energies, 3 runs (cell with vacuum): from 58 s (30 atoms, 21 k-points, bands at 21 k-points) to 2.8 min (30 atoms, 28 k-points, bands at 35 k-points) on 16 vCPUs (AMD EPYC), summing to 6.0 min.", "r²SCAN+rVV10 single point with band energies, 2 runs (10 atoms, bands at 1 k-point): 16 s (60 k-points) and 17 s (81 k-points) on 4 vCPUs (AMD EPYC).", "HSE06 single point with band energies (10 atoms, 60 k-points, bands at 10 k-points): 2.9 min on 16 vCPUs (AMD EPYC).", "HSE06 single point, 3 runs (cell with vacuum): from 4.8 min (20 atoms, 8 k-points) to 23 min (30 atoms, 8 k-points) on 16 vCPUs, summing to 34 min.", "Together these used 20 vCPU-hours.", "These runs were for 3 cuts of its faces together."]}}